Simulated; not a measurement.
{"material": "amorphous SiO₂/largely crystalline HfO₂ with an oxide layer of 75% In and 25% Mg", "family": "dipole layers between amorphous silica and largely crystalline hafnia", "design": {"dopant": "Mg", "codopant": "In", "share": 75}, "added_cations_1e14_per_cm2": {"In": 5.44, "Mg": 1.81}, "method": "Learned potentials made this structure. NEP89 quenched the two films, and PET-MAD relaxed them, and then, with every mass set to 25 u, melted the middle of the stack at 5000 K, held it at 3200 K for 4.5 ps, cooled it to 1400 K in 9 ps and then to 100 K, and relaxed it. r²SCAN at 500 eV (PAW, Γ point, dipole correction) then relaxed it for up to 12 steps, towards 0.12 eV/Å. Atoms tagged 0 stayed where the potentials put them, and those tagged 2 moved as one body. The undoped stacks' and crystalline oxides' values were calculated beforehand in the DFT code, with the same PAW files. A threshold shift is the vacuum step of a blank, which is the same stack with a layer of HfO₂, less this stack's.", "check_against_measurements": "This method missed its check: for six elements, differences between mean shifts were 0.32 V off, where 0.25 was allowed and predicting no change gives 0.44. That supports a large change's direction, and not its size. The other quantities are unchecked. No measured shift was compared for In.", "limits": "There is no silicon channel, gate metal or fixed charge, and the layer was put at the interface by hand. The potentials have no explicit long-range electrostatics. PET-MAD's energies favour large dipoles more than r²SCAN's do, so it probably exaggerates differences between layers. The slab's free faces can set its gap. The melt's height is fixed by an assumed volume for each oxide, which the added thickness mostly repeats.", "note": "This is one small glass. Its step scatters from glass to glass by 0.6 to 1.2 V, depending on the layer, so only the mean of many is a prediction. A state's shares are as the DFT code divides it among the atoms, and another division would give other shares.", "zero_of_the_shifts": "The blank only adds HfO₂ to HfO₂, which should shift nothing, yet its vacuum step lies 0.26 ± 0.05 V from that of the stack with no layer, for an unknown cause. So the zero of these shifts is unsure by about that much, and those from the blank were mostly more negative than the measured ones.", "threshold_shift_of_all_cells_V": {"mean": -0.276, "standard_error": 0.065, "cells": 128, "mean_from_the_stack_with_no_layer": -0.012}, "r2SCAN": {"vacuum_step_hafnia_less_silica_eV": -1.207, "slab_gap_eV": 3.01, "highest_filled_state_shares": {"O": 0.95, "Si": 0.03, "Hf": 0.0, "In": 0.0, "Mg": 0.01}, "lowest_empty_state_shares": {"O": 0.55, "Si": 0.03, "Hf": 0.06, "In": 0.34, "Mg": 0.01}, "threshold_shift_V": -0.401, "largest_force_left_eV_per_angstrom": 0.217, "dopants": {"In": {"effective_coordination_number": 4.89, "oxygen_bond_angstrom": 2.133, "share_of_its_oxygens_on_Si": 0.5, "share_of_its_oxygens_on_Hf": 0.55}, "Mg": {"effective_coordination_number": 3.7, "oxygen_bond_angstrom": 1.967, "share_of_its_oxygens_on_Si": 0.62, "share_of_its_oxygens_on_Hf": 0.5}}, "Si_O_Si_bridges": 41, "oxygens_on_one_Si": 14, "O_O_bonds": 0}, "structure_from_the_learned_potentials": {"cell_angstrom": [10.5, 10.5, 28.0], "elements": "O O O Si O Si O Si O O O Si Si O Si O Si O O Si O O O Si Si O O O Si Si O Si O Si O Si O Si O Si O O Si O Si O O O O Si O O O O O O O O O O Si O Si O Si O O O O O Si O Hf Hf O Hf O O O O O O Hf O Hf Hf O Hf O Hf O O O O O Hf Hf Hf O O Hf O Hf O O O O Hf Hf O O O Hf O O O Hf O O Hf O O O Hf O O O O O O Hf O Hf O O O Hf O O Hf O O Hf O O In O In O O O O O O In O O Mg Mg In In In O", "tags": "1110100110100011111010010000001110010101011001001011010100111100100011102221121221221211112211121112121211212121221211222122212121112122121212211111111111111111111", "positions_angstrom": [[2.9, 5.614, 9.728], [3.606, 3.915, 14.441], [4.837, 0.111, 9.642], [3.048, 6.274, 8.263], [5.792, 6.046, 9.817], [3.704, 4.766, 5.798], [3.866, 1.414, 7.308], [5.975, 9.665, 10.39], [3.223, 1.014, 12.065], [5.513, 8.206, 5.183], [7.681, 6.756, 16.829], [8.765, 9.824, 6.116], [5.03, 0.634, 8.125], [2.208, 0.648, 5.359], [2.386, 10.17, 11.542], [7.442, 10.317, 10.28], [5.634, 7.229, 8.78], [9.239, 8.617, 12.36], [8.505, 1.91, 9.652], [8.962, 6.721, 6.307], [2.997, 8.822, 12.173], [8.94, 5.704, 7.586], [10.147, 10.12, 5.271], [3.276, 8.493, 13.769], [7.987, 1.631, 8.102], [7.657, 6.452, 5.336], [0.04, 3.918, 8.744], [5.44, 9.821, 7.233], [5.764, 9.775, 5.626], [8.961, 4.293, 8.383], [7.213, 7.213, 13.705], [8.747, 7.676, 13.629], [0.611, 1.4, 9.017], [3.611, 1.467, 5.708], [2.461, 5.691, 5.195], [8.843, 7.897, 16.583], [8.666, 0.412, 7.305], [7.816, 1.214, 10.941], [1.766, 6.825, 7.442], [0.901, 10.311, 8.972], [6.324, 6.992, 7.38], [7.847, 4.447, 9.632], [3.486, 4.163, 10.209], [6.371, 1.542, 8.175], [6.106, 6.777, 5.775], [9.084, 0.714, 11.922], [8.414, 3.063, 7.453], [5.112, 5.533, 5.372], [2.214, 10.038, 9.918], [1.471, 6.856, 5.832], [6.336, 8.418, 9.502], [10.192, 9.607, 9.914], [4.819, 0.511, 5.031], [5.564, 8.99, 16.429], [8.879, 8.308, 6.712], [5.055, 3.733, 9.972], [3.632, 4.993, 7.418], [3.628, 3.132, 5.385], [0.866, 10.265, 12.167], [0.559, 2.834, 11.434], [9.95, 9.807, 11.525], [4.81, 6.026, 16.978], [1.202, 9.896, 5.778], [1.726, 8.403, 5.298], [6.392, 4.667, 10.362], [1.096, 9.805, 7.382], [4.09, 7.516, 8.461], [7.354, 10.024, 5.299], [6.678, 1.866, 11.82], [2.44, 3.073, 9.655], [0.818, 2.835, 9.784], [10.402, 6.494, 5.565], [4.194, 9.445, 22.535], [9.45, 9.44, 22.547], [5.34, 0.692, 22.969], [2.559, 9.52, 18.561], [6.403, 0.835, 17.041], [0.414, 2.44, 21.15], [3.737, 2.26, 16.744], [5.666, 5.944, 21.15], [5.336, 4.195, 22.964], [4.187, 8.13, 18.659], [4.19, 5.942, 22.534], [8.196, 2.441, 20.964], [5.949, 9.366, 18.374], [1.531, 0.692, 21.432], [5.815, 1.37, 14.684], [4.521, 0.355, 16.132], [0.93, 2.311, 17.492], [0.476, 6.132, 18.509], [0.417, 9.442, 21.152], [8.191, 5.944, 20.963], [1.994, 0.793, 19.388], [1.15, 1.931, 14.337], [1.371, 4.026, 19.319], [1.526, 7.691, 21.428], [7.578, 1.946, 15.635], [2.74, 2.527, 18.552], [2.57, 10.273, 16.596], [2.9, 0.697, 22.908], [10.092, 2.709, 18.916], [0.093, 7.687, 22.962], [3.611, 6.177, 18.616], [5.336, 7.693, 22.965], [1.923, 8.111, 14.507], [9.733, 0.877, 19.506], [8.154, 0.693, 22.925], [7.838, 6.01, 18.833], [4.191, 2.442, 22.537], [4.065, 4.095, 18.493], [2.939, 5.939, 20.945], [8.506, 2.365, 17.659], [1.527, 4.19, 21.43], [2.945, 9.453, 20.947], [6.862, 4.271, 19.317], [5.671, 9.445, 21.155], [6.742, 2.338, 18.515], [1.733, 7.586, 19.33], [2.896, 4.194, 22.903], [9.448, 2.438, 22.547], [0.411, 5.939, 21.147], [2.121, 5.872, 17.398], [8.151, 7.693, 22.92], [6.782, 4.193, 21.446], [0.093, 4.189, 22.964], [8.332, 3.239, 14.183], [2.944, 2.44, 20.946], [9.057, 8.475, 15.059], [2.897, 7.694, 22.897], [9.47, 4.747, 18.608], [9.49, 9.496, 19.125], [9.456, 7.361, 19.178], [9.445, 5.938, 22.546], [10.251, 7.03, 16.756], [8.15, 4.192, 22.92], [8.2, 9.45, 20.964], [4.644, 4.12, 16.232], [0.097, 0.69, 22.967], [0.532, 9.595, 17.885], [6.786, 0.694, 21.449], [6.743, 7.673, 19.339], [5.67, 2.443, 21.156], [6.781, 7.694, 21.447], [4.339, 0.137, 18.338], [4.03, 9.87, 14.325], [2.426, 2.796, 13.015], [9.612, 6.302, 13.752], [4.701, 5.254, 13.133], [6.498, 4.819, 11.983], [4.324, 7.21, 13.883], [5.606, 9.431, 11.905], [9.304, 0.934, 15.283], [6.394, 3.337, 16.714], [3.337, 4.276, 11.843], [5.87, 7.154, 15.442], [8.323, 9.165, 17.506], [6.838, 0.517, 19.411], [7.702, 5.077, 13.663], [0.583, 6.926, 14.978], [9.859, 2.093, 13.377], [5.224, 0.657, 12.864], [0.711, 0.639, 16.152], [5.979, 5.084, 14.79]]}, "structure_after_r2SCAN": {"cell_angstrom": [10.5, 10.5, 28.0], "elements": "O O O Si O Si O Si O O O Si Si O Si O Si O O Si O O O Si Si O O O Si Si O Si O Si O Si O Si O Si O O Si O Si O O O O Si O O O O O O O O O O Si O Si O Si O O O O O Si O Hf Hf O Hf O O O O O O Hf O Hf Hf O Hf O Hf O O O O O Hf Hf Hf O O Hf O Hf O O O O Hf Hf O O O Hf O O O Hf O O Hf O O O Hf O O O O O O Hf O Hf O O O Hf O O Hf O O Hf O O In O In O O O O O O In O O Mg Mg In In In O", "tags": "1110100110100011111010010000001110010101011001001011010100111100100011102221121221221211112211121112121211212121221211222122212121112122121212211111111111111111111", "positions_angstrom": [[2.874, 5.571, 9.697], [3.517, 4.218, 14.333], [4.906, 0.039, 9.634], [3.048, 6.274, 8.263], [5.673, 5.836, 9.621], [3.704, 4.766, 5.798], [3.866, 1.414, 7.308], [6.085, 9.621, 10.356], [3.322, 1.156, 11.914], [5.513, 8.206, 5.183], [7.932, 6.857, 16.509], [8.765, 9.824, 6.116], [5.03, 0.634, 8.125], [2.208, 0.648, 5.359], [2.533, 10.291, 11.397], [7.516, 10.27, 10.014], [5.619, 7.167, 8.779], [9.572, 8.4, 12.132], [8.623, 1.882, 9.598], [8.962, 6.721, 6.307], [3.233, 8.953, 11.945], [8.94, 5.704, 7.586], [10.147, 10.12, 5.271], [3.579, 8.62, 13.529], [7.987, 1.631, 8.102], [7.657, 6.452, 5.336], [0.04, 3.918, 8.744], [5.44, 9.821, 7.233], [5.764, 9.775, 5.626], [8.961, 4.293, 8.383], [7.762, 6.88, 13.488], [9.27, 7.493, 13.477], [0.59, 1.409, 8.925], [3.611, 1.467, 5.708], [2.461, 5.691, 5.195], [9.086, 8.017, 16.258], [8.666, 0.412, 7.305], [7.953, 1.082, 10.815], [1.766, 6.825, 7.442], [0.957, 10.346, 8.913], [6.324, 6.992, 7.38], [7.839, 4.395, 9.606], [3.484, 4.096, 10.09], [6.371, 1.542, 8.175], [6.106, 6.777, 5.775], [9.158, 0.522, 11.819], [8.414, 3.063, 7.453], [5.112, 5.533, 5.372], [2.323, 10.178, 9.787], [1.471, 6.856, 5.832], [6.32, 8.209, 9.706], [10.327, 9.548, 9.817], [4.819, 0.511, 5.031], [5.808, 9.074, 16.076], [8.879, 8.308, 6.712], [5.019, 3.55, 9.836], [3.632, 4.993, 7.418], [3.628, 3.132, 5.385], [1.024, 10.306, 12.051], [0.553, 2.815, 11.358], [10.145, 9.702, 11.425], [5.06, 6.172, 16.699], [1.202, 9.896, 5.778], [1.726, 8.403, 5.298], [6.333, 4.513, 10.227], [1.096, 9.805, 7.382], [4.09, 7.516, 8.461], [7.354, 10.024, 5.299], [6.868, 1.886, 11.63], [2.421, 3.025, 9.564], [0.805, 2.814, 9.718], [10.402, 6.494, 5.565], [4.439, 9.575, 22.184], [9.696, 9.57, 22.196], [5.586, 0.822, 22.618], [2.804, 9.64, 18.249], [6.613, 0.904, 16.731], [0.659, 2.57, 20.799], [3.919, 2.374, 16.467], [5.911, 6.074, 20.799], [5.582, 4.325, 22.613], [4.426, 8.258, 18.323], [4.435, 6.072, 22.183], [8.442, 2.571, 20.613], [6.202, 9.474, 18.009], [1.777, 0.822, 21.081], [5.886, 1.641, 14.442], [4.718, 0.478, 15.847], [1.091, 2.421, 17.187], [0.674, 6.251, 18.209], [0.662, 9.572, 20.801], [8.437, 6.074, 20.612], [2.224, 0.92, 19.044], [1.254, 1.948, 14.177], [1.566, 4.194, 18.968], [1.771, 7.821, 21.077], [7.737, 2.028, 15.38], [2.893, 2.66, 18.217], [2.782, 10.395, 16.317], [3.145, 0.827, 22.556], [10.25, 2.834, 18.591], [0.339, 7.817, 22.611], [3.793, 6.348, 18.243], [5.581, 7.823, 22.614], [2.328, 8.127, 14.346], [9.975, 0.995, 19.185], [8.4, 0.823, 22.574], [8.05, 6.129, 18.494], [4.436, 2.572, 22.186], [4.214, 4.257, 18.158], [3.184, 6.069, 20.594], [8.664, 2.489, 17.37], [1.773, 4.32, 21.078], [3.19, 9.583, 20.596], [7.07, 4.395, 18.987], [5.917, 9.575, 20.804], [6.887, 2.463, 18.22], [1.998, 7.674, 18.973], [3.142, 4.324, 22.552], [9.693, 2.568, 22.196], [0.656, 6.069, 20.796], [2.291, 6.046, 16.948], [8.396, 7.823, 22.569], [7.027, 4.323, 21.095], [0.338, 4.319, 22.613], [8.488, 3.252, 13.895], [3.189, 2.57, 20.595], [9.19, 8.573, 14.749], [3.142, 7.824, 22.546], [9.66, 4.884, 18.239], [9.686, 9.62, 18.805], [9.691, 7.485, 18.894], [9.691, 6.068, 22.195], [10.487, 7.2, 16.503], [8.395, 4.322, 22.569], [8.445, 9.58, 20.613], [4.795, 4.246, 15.991], [0.343, 0.82, 22.616], [0.757, 9.683, 17.589], [7.031, 0.824, 21.098], [6.988, 7.805, 18.999], [5.916, 2.573, 20.805], [7.026, 7.824, 21.096], [4.586, 0.239, 18.028], [4.228, 10.038, 14.068], [2.512, 2.896, 12.976], [10.367, 6.371, 13.726], [4.67, 5.4, 12.934], [6.389, 4.73, 11.827], [4.718, 7.409, 13.529], [5.919, 9.573, 11.918], [9.433, 0.968, 15.045], [6.552, 3.437, 16.446], [3.39, 4.252, 11.718], [6.214, 7.218, 15.118], [8.536, 9.273, 17.188], [7.096, 0.63, 19.07], [7.637, 4.917, 13.353], [1.276, 6.747, 15.049], [9.986, 2.034, 13.142], [5.339, 0.853, 12.632], [0.861, 0.681, 15.918], [6.029, 5.127, 14.518]]}, "run_times": ["melt and quench of 2 cells with the learned potential PET-MAD, 64 runs (163 atoms): 2,043 to 5,865 s each on 4 vCPUs (AMD EPYC, Intel Xeon).", "r²SCAN relaxation, 128 runs (163 atoms): 87 to 713 s each on 16 vCPUs (AMD EPYC, Intel Xeon).", "HSE06 single point, 4 runs (163 atoms): 634 to 851 s each on 16 vCPUs (AMD EPYC, Intel Xeon)."]}